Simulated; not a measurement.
{"formula": "C13H15F5OZn", "space_group": "P-1", "property": "orbital make-up of the electronic states", "method": {"name": "r²SCAN+rVV10, with Löwdin's projections of the states", "program": "our DFT code", "known_error": "In our tests on 61 crystals, our DFT code and VASP agreed within 0.05 eV on a centre and 1 point on a share nine times in ten, but another choice of orbitals often changes a share by 10 to 60% of itself, and typically moves a centre by 0.1 eV, or by 0.3 for an early metal's d and 0.7 for a metal's p."}, "notes": ["Our DFT code projects the states on free atoms' orbitals, made orthogonal by Löwdin's method, and our own script averages over energy, so counts and shares are approximate.", "A shell's centre is the mean energy of the middle 80% of its filled states, over all its element's atoms, and its marks are the means around their 10% and 90% points. Its count includes its share of the bonds, so a formally empty shell has one too.", "In our tests against measurement (in arXiv:1505.05245 and arXiv:2007.11150), r²SCAN put the d states of Zn and Cd 1.6 to 3.2 eV too high.", "Energies are from the valence-band top, and states are counted down to −12 eV, or −17 for Zn 3d. A shell may have gaps between its marks, so its centre is a mean and needn't be a level. Weight in a distant band can pull a mark far out, and the centre too.", "The shares of the highest filled and the lowest empty state are means over any states that are degenerate with them. Those within 0.3 eV can differ, since a flatter band nearby can outweigh that state.", "The rest of the states lies in shells that aren't named, such as most elements' outer s, or in no orbital, as between the atoms. Most metals' empty p shells aren't projected on, so their neighbours' counts and shares take in part of that weight.", "The remaining notes are on the crystal's structure and ground state.", "In a crystal of molecules, the gap in r²SCAN+rVV10 was typically 35 to 45% narrower than by G₀W₀ in our tests."], "caution": "Some of these results are doubtful; see the notes after them.", "values": {"filled_shells": {"Zn 3d": {"electrons_per_atom": 9.9, "centre_eV": -5.13, "lower_mark_eV": -6.1, "upper_mark_eV": -3.5}, "H 1s": {"electrons_per_atom": 0.8, "centre_eV": -4.74, "lower_mark_eV": -11.0, "upper_mark_eV": -1.8}, "C 2p": {"electrons_per_atom": 2.8, "centre_eV": -4.41, "lower_mark_eV": -9.3, "upper_mark_eV": -0.9}, "O 2p": {"electrons_per_atom": 5.1, "centre_eV": -3.04, "lower_mark_eV": -7.6, "upper_mark_eV": -0.3}, "F 2p": {"electrons_per_atom": 5.3, "centre_eV": -5.86, "lower_mark_eV": -9.1, "upper_mark_eV": -3.0}}, "shares_within_0.3_eV_of_the_valence_band_top_percent": {"C 2p": 66, "F 2p": 20, "O 2p": 9, "Zn 3d": 2, "H 1s": 2, "the rest": 1}, "shares_within_0.3_eV_of_the_conduction_band_bottom_percent": {"C 2p": 74, "F 2p": 7, "H 1s": 2, "the rest": 16}, "shares_of_the_highest_filled_state_percent": {"C 2p": 72, "F 2p": 24, "O 2p": 2, "the rest": 1}, "shares_of_the_lowest_empty_state_percent": {"C 2p": 81, "F 2p": 6, "H 1s": 1, "the rest": 11}}, "structure": {"cell": {"a": 7.581, "b": 9.269, "c": 10.746, "alpha": 112.14, "beta": 100.63, "gamma": 99.38}, "sites": [["Zn", "2i", 0.0629, 0.161, 0.1121], ["H", "2i", 0.028, 0.1833, 0.6856], ["H", "2i", 0.0978, 0.72, 0.0456], ["H", "2i", 0.0549, 0.4082, 0.9116], ["H", "2i", 0.1807, 0.6717, 0.1844], ["H", "2i", 0.1564, 0.0951, 0.3751], ["H", "2i", 0.1758, 0.0066, 0.7524], ["H", "2i", 0.2499, 0.0162, 0.2312], ["H", "2i", 0.2965, 0.9593, 0.3693], ["H", "2i", 0.2992, 0.3338, 0.9992], ["H", "2i", 0.2874, 0.3797, 0.7843], ["H", "2i", 0.4462, 0.1235, 0.0339], ["H", "2i", 0.3959, 0.2228, 0.7192], ["H", "2i", 0.3926, 0.7229, 0.9749], ["H", "2i", 0.4803, 0.5979, 0.133], ["H", "2i", 0.5157, 0.0883, 0.8789], ["C", "2i", -0.0163, 0.154, 0.7665], ["C", "2i", 0.0199, 0.4573, 0.3154], ["C", "2i", 0.0609, 0.6989, 0.1325], ["C", "2i", 0.0761, 0.6111, 0.4225], ["C", "2i", 0.1426, 0.3743, 0.2593], ["C", "2i", 0.1466, 0.1058, 0.8354], ["C", "2i", 0.1882, 0.9873, 0.3064], ["C", "2i", 0.2643, 0.6866, 0.4767], ["C", "2i", 0.3287, 0.4538, 0.3167], ["C", "2i", 0.3259, 0.2408, 0.9099], ["C", "2i", 0.3921, 0.6077, 0.4235], ["C", "2i", 0.3839, 0.3159, 0.8147], ["C", "2i", 0.4826, 0.1786, 0.9657], ["O", "2i", 0.0958, 0.0447, 0.9312], ["F", "2i", 0.0468, 0.3123, 0.5258], ["F", "2i", 0.1639, 0.6126, 0.7332], ["F", "2i", 0.3222, 0.8342, 0.5799], ["F", "2i", 0.427, 0.3201, 0.5233], ["F", "2i", 0.4578, 0.38, 0.2707]], "relaxed_in": "r²SCAN+rVV10", "starting_structure": "a measured one from the Crystallography Open Database"}, "ground_state": {"method": "r²SCAN+rVV10", "program": "our DFT code", "energy_above_hull_meV_per_atom": 272, "magnetic_order": "none"}, "notes_on_the_results": {"notes": ["What a shell has below the lowest energy that is counted, as in the 2s bands of N, O and F, is left out, so its count can be short. That limit may run through a band here, so the marks and centres of H 1s may depend on it.", "The remaining notes are on the crystal's structure and ground state.", "Its volume ends 8% smaller than in the measured structure from which it began. The calculation leaves out thermal and zero-point expansion."]}, "run_times": {"this_property": ["Our DFT code, r²SCAN+rVV10 single point with density of states (70 atoms, 36 k-points, 336-point k-mesh for the density of states): 3.4 min on 16 vCPUs (AMD EPYC)."]}}